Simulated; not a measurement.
{"film": "amorphous Ga–Zn oxide (Ga:Zn = 1:2)", "defect": "an oxygen vacancy", "method": "Plane-wave PAW DFT in VASP 6.6.1, with the potentials In_d, Ga_d_GW, Zn, O and H, at 450 eV, in a periodic amorphous cell of about 72 metal atoms, made self-consistent at the one k-point (¼, ¼, ¼). Each run begins with a rough one in PBEsol, which in a charged cell gives a BRMIX warning, as it starts from neutral atoms. Every run is a single point at a structure that r²SCAN relaxed in our DFT code, in a cell that a learned potential had quenched. A defect's structure is a minimum from a search about one site. It needn't be the lowest there, nor its charge the stable one. The cell has one defect for about 100 O, and a uniform background cancels any charge. Its O are matched to the perfect film's by the least movement, which also names any vacant site, and a distance from the defect is from the nearest of that site and its H. The O K edge is the absorption of X-rays by one O's 1s electron, in the dipole approximation, as the mean of three polarisations. The cell is made self-consistent, without spin, with a whole 1s electron or half of one taken from that O and from the cell, in the meta-GGA r²SCAN or LAK. With that density held, the empty levels are found at four special k-points. A line's energy is its level, plus the cost in total energy of the whole hole in the same functional, plus one constant for each method, which puts crystalline ZnO's highest peak at 537.6 eV, the median of seven published spectra, which span 1.1 eV. Lines are Gaussians, 1 eV wide at half height, and there are no vibrations or excitations of a second electron. Everything is for 528 to 548 eV. The edge is where the cross-section first reaches 0.25 Mb, the mean energy is weighted by it, and a peak is a maximum that stands out by 3% of the highest. An initial-state shift is the depth of r²SCAN's 1s level with no hole, less the mean in the perfect cell. For that, the levels of the half of the atoms that lie furthest from the defect are aligned with the perfect cell's. The O is the hydroxyl's, or at a vacancy the one within 4 Å whose level the vacancy changes most, up or down. It's compared with the O at the same site of the perfect film. A film's spectrum would be the mean over all its O. The initial-state shifts aren't corrected for the charged defect's periodic images or background. In, Ga and Zn count as bonded to O within 2.65, 2.35 and 2.5 Å, and to H within 2.45, 2.2 and 2.25, and H to O within 1.3.", "film's_making": "The film is modelled by 7 cubic, periodic and stoichiometric cells of 156 atoms, with no surface and no hydrogen of their own. A learned potential cooled each from a melt, at 30 K/ps from 1,900 to 700 K, at no pressure. Most compositions were cooled more slowly, but those like this one then tend to crystallise. 1 more of this film's cells was dropped for beginning to crystallise. r²SCAN relaxed the cells to zero pressure, though a cube keeps a shear stress of about 1 GPa, and aged them: it put a vacancy (neutral, and +2) or a proton at each O, or a hydride beside each metal atom, relaxed, undid that and relaxed again, and kept any form that was over 0.04 eV lower with no O–O or metal–metal bond. A wider search can still find lower ones. A sputtered or ALD film isn't made so, and its structure may differ.", "known_errors": "At three sites in r²SCAN with a whole hole, a 3×3×3 mesh in place of the four k-points changed the cross-section by 1% on average, and moved the edge and peaks by at most 0.1 eV, though a faint peak can come or go. No larger cell was tried, and no second code has repeated a spectrum.", "lab_check": "Six measured peaks of crystalline β-Ga₂O₃, In₂O₃ and Mg(OH)₂ were compared with our nearest ones. On the scale that we had fixed beforehand, from the highest peaks of ZnO and MgO, r²SCAN's with a whole hole were 1.0 eV off on average, or 30% of the peaks' spacing, which misses our bar of 15%. That matched different peaks of MgO, so after seeing the spectra we set the scale here on ZnO alone. On it the miss is 0.5 eV (15%) with a whole hole in either functional, which is no fresh test. Half a hole does as well on the oxides, but gives no separate first peak in the hydroxide. The heights weren't checked, and we found no measured spectrum of a film like these or of a defect.", "series": "O K edges: oxygen vacancies in amorphous Ga–Zn oxide (Ga:Zn = 1:2)", "cell": {"name": "cell 1, site 154", "atoms_with_no_defect": "Ga24 Zn48 O84", "side_Å": 12.56, "film's_density_g/cm³": 5.14}, "charge": "+2", "metals_about_the_vacant_site_in_the_perfect_film": "Zn4", "atoms_within_4_Å_of_the_defect_or_described_below,_by_their_numbers_in_this_cell,_xyz_in_Å": "the vacant site: 0.00 0.00 0.00; Zn 50: -1.68 0.75 1.22; O 146: -0.96 2.16 -0.25; Zn 35: 2.20 -0.65 1.21; O 101: 1.05 -2.32 0.62; O 95: -1.27 -0.60 2.47; Zn 25: 1.13 -2.38 -1.37; Ga 14: 0.59 3.04 0.29; Zn 34: -0.96 0.85 -2.93; O 141: 1.11 1.40 -2.78; O 119: -3.28 -0.15 0.44; O 83: 3.35 -0.26 -0.45; Zn 43: 2.74 1.20 -1.65; O 127: 0.54 2.75 2.08; O 121: -1.62 -3.19 0.49; O 89: 2.28 2.77 -0.48; O 133: 2.07 -1.35 -2.65; O 112: 1.55 -0.44 3.34; Zn 38: -2.47 -2.05 1.87; O 126: -2.84 0.18 -2.54; O 135: -0.43 -3.09 -2.23; Ga 10: -0.20 -3.55 1.69; O 99: 3.41 0.93 1.81; Ga 0: -0.23 -0.30 3.95", "about_this_form": ["A wider search in r²SCAN has since found a lower form at this site and charge."], "O": "atom 101", "is": "the most changed O within 4 Å", "neighbours_(and_how_many_O_each_metal_has)": "Zn at 1.97 Å (4 O), Zn at 1.99 Å (4 O), Ga at 2.06 Å (5 O), Zn at 2.11 Å (5 O)", "from_the_defect_Å": 2.62, "in_the_perfect_film": "Ga at 1.92 Å (5 O), Zn at 1.93 Å (4 O), Zn at 1.95 Å (4 O), Zn at 2.39 Å (5 O)", "moved_from_there_Å": 0.27, "initial-state_shift_in_r²SCAN_eV": 0.24, "of_which_the_change_from_the_perfect_film_eV": 0.6, "absorption_in_the_perfect_film": {"cross-section_in_Mb_at_every_0.5_eV_from_528_eV": {"r²SCAN, whole hole": "0.00 0.00 0.00 0.00 0.00 0.00 0.02 0.07 0.15 0.29 0.55 0.90 1.16 1.12 1.03 1.03 0.99 0.85 0.75 0.74 0.67 0.58 0.51 0.48 0.50 0.52 0.49 0.46 0.47 0.43 0.37 0.35 0.38 0.42 0.43 0.43 0.42 0.38 0.38 0.39 0.40", "r²SCAN, half a hole": "0.00 0.00 0.00 0.00 0.01 0.02 0.06 0.10 0.16 0.29 0.50 0.74 0.91 1.00 1.09 1.16 1.16 1.08 1.08 1.00 0.86 0.72 0.64 0.62 0.63 0.61 0.60 0.64 0.60 0.50 0.44 0.44 0.48 0.49 0.50 0.51 0.46 0.45 0.46 0.46 0.45", "LAK, whole hole": "0.00 0.00 0.00 0.00 0.00 0.01 0.03 0.09 0.18 0.34 0.61 0.92 1.12 1.07 1.00 0.99 0.93 0.79 0.73 0.71 0.63 0.55 0.46 0.45 0.48 0.51 0.47 0.45 0.45 0.40 0.35 0.33 0.37 0.41 0.43 0.42 0.40 0.38 0.38 0.39 0.38"}, "peaks_in_eV_(and_Mb)": {"r²SCAN, whole hole": "534.1 (1.17), 545.5 (0.43)", "r²SCAN, half a hole": "535.7 (1.17), 541.5 (0.64), 545.3 (0.51)", "LAK, whole hole": "534.1 (1.13), 540.5 (0.51), 544.9 (0.43)"}, "edge_eV": {"r²SCAN, whole hole": 532.4, "r²SCAN, half a hole": 532.36, "LAK, whole hole": 532.26}, "mean_energy_eV": {"r²SCAN, whole hole": 538.69, "r²SCAN, half a hole": 538.98, "LAK, whole hole": 538.64}}, "absorption_with_the_defect": {"cross-section_in_Mb_at_every_0.5_eV_from_528_eV": {"r²SCAN, whole hole": "0.00 0.00 0.00 0.00 0.00 0.00 0.02 0.07 0.22 0.53 0.94 1.16 1.19 1.17 0.98 0.83 0.76 0.69 0.62 0.58 0.62 0.66 0.63 0.56 0.53 0.51 0.49 0.46 0.44 0.41 0.41 0.43 0.45 0.47 0.43 0.37 0.37 0.37 0.35 0.32 0.30", "r²SCAN, half a hole": "0.00 0.00 0.00 0.00 0.00 0.01 0.04 0.12 0.25 0.49 0.79 1.00 1.16 1.18 1.13 1.11 1.03 0.90 0.78 0.75 0.79 0.82 0.76 0.71 0.69 0.65 0.61 0.59 0.54 0.49 0.51 0.54 0.60 0.57 0.48 0.46 0.44 0.43 0.40 0.36 0.34", "LAK, whole hole": "0.00 0.00 0.00 0.00 0.00 0.01 0.04 0.14 0.35 0.66 0.93 1.02 1.10 1.07 0.91 0.81 0.75 0.67 0.57 0.56 0.63 0.66 0.61 0.53 0.50 0.49 0.47 0.43 0.41 0.39 0.39 0.42 0.43 0.46 0.42 0.36 0.36 0.36 0.35 0.32 0.29"}, "peaks_in_eV_(and_Mb)": {"r²SCAN, whole hole": "534.2 (1.20), 538.5 (0.67), 544.5 (0.47)", "r²SCAN, half a hole": "534.3 (1.19), 538.4 (0.82), 544.1 (0.60)", "LAK, whole hole": "534.2 (1.12), 538.4 (0.66), 544.5 (0.46)"}, "edge_eV": {"r²SCAN, whole hole": 532.06, "r²SCAN, half a hole": 531.99, "LAK, whole hole": 531.81}, "mean_energy_eV": {"r²SCAN, whole hole": 538.45, "r²SCAN, half a hole": 538.7, "LAK, whole hole": 538.38}}, "change_from_the_perfect_film_eV": {"edge": {"r²SCAN, whole hole": -0.34, "r²SCAN, half a hole": -0.37, "LAK, whole hole": -0.46}, "mean energy": {"r²SCAN, whole hole": -0.25, "r²SCAN, half a hole": -0.28, "LAK, whole hole": -0.26}}, "run_times": ["r²SCAN ground state, with core levels and field gradients, in VASP, 2 runs (155 to 156 atoms): 413 to 458 s each on 16 vCPUs (AMD EPYC).", "r²SCAN single point with a core hole, and its absorption at that density, in VASP, 2 runs (155 to 156 atoms): 1,338 to 1,348 s each on 16 vCPUs (Intel Xeon).", "r²SCAN single point with half a core hole, and its absorption at that density, in VASP, 2 runs (155 to 156 atoms): 1,475 to 3,826 s each on 16 vCPUs (AMD EPYC).", "LAK single point with a core hole, and its absorption at that density, in VASP, 2 runs (155 to 156 atoms): 1,778 to 1,825 s each on 16 vCPUs (AMD EPYC, Intel Xeon).", "LAK ground state, with core levels and field gradients, in VASP, 2 runs (155 to 156 atoms): 413 to 1,001 s each on 16 vCPUs (AMD EPYC)."]}